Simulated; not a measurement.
{"formula": "W2C", "space_group": "P-31m", "property": "electric field gradients and quadrupole couplings", "method": {"name": "r²SCAN", "program": "dft", "known_error": "In our tests on 74 crystals, 83 quadrupole couplings of various elements lay typically 10% from the measured ones, and within 25% four times in five, though small ones can be far off."}, "notes": ["The gradients are for atoms at rest. Vzz is the tensor's principal value of largest size. A site's number counts its element's sites in the structure's order.", "Spin–orbit coupling is left out, which can move the gradients at and beside W. In our tests it moved some heavy elements' by next to nothing, and Bi's in Bi₂Se₃ by over half.", "We haven't compared a gradient at W with measurement, so the known error doesn't cover it."], "caution": "Some of these results are doubtful; see the notes after them.", "values": {"sites": {"W": {"Vzz_1e21_V_per_m2": -15.5, "asymmetry": 0.35}, "C1": {"Vzz_1e21_V_per_m2": 0.31, "asymmetry": 0.0, "Vzz_axis": "along c"}, "C2": {"Vzz_1e21_V_per_m2": 0.17, "asymmetry": 0.0, "Vzz_axis": "along c"}}}, "structure": {"cell": {"a": 5.223, "c": 4.749}, "sites": [["W", "6k", 0.3321, 0, 0.2474], ["C", "1a", 0, 0, 0], ["C", "2d", "1/3", "2/3", 0.5]], "relaxed_in": "r²SCAN", "starting_structure": "a calculated one from the Open Quantum Materials Database"}, "ground_state": {"method": "r²SCAN", "program": "dft", "energy_above_hull_meV_per_atom": 127, "magnetic_order": "none"}, "notes_on_the_results": {"notes": ["By Löwdin's projections, C1's p orbital along the axis of Vzz holds 1.16 electrons, and the two across it 1.16 each on average; C2's p orbital along the axis of Vzz holds 1.16 electrons, and the two across it 1.15 each on average. These counts move charge from anions to cations, so they compare only between sites with like neighbours, and to about 0.03 electron. So small an imbalance says little about the gradient.", "At W, a coarser mesh of k-points may change the gradient by up to a quarter, or by 0.04 × 10²¹ V/m² where it is small.", "The remaining notes are on the crystal's structure and ground state.", "Another structure of this formula, one from the Materials Project in space group Pbcn, lies 16 meV per atom below the crystal."]}, "run_times": {"this_property": ["r²SCAN single point with electric field gradients, 2 runs (9 atoms): 5 s (2,016 k-points) and 8 s (4,116 k-points) on 16 vCPUs (AMD EPYC).", "r²SCAN single point (9 atoms, 1,100 k-points): 20 s on 4 vCPUs (AMD EPYC).", "Together these used 4.8 vCPU-minutes."]}}